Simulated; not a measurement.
{"formula": "Ra2Mg(BO3)2", "space_group": "R-3m", "property": "electric field gradients and quadrupole couplings", "method": {"name": "r²SCAN", "program": "dft", "known_error": "In our tests on 74 crystals, 83 quadrupole couplings of various elements lay typically 10% from the measured ones, and within 25% four times in five, though small ones can be far off."}, "notes": ["The gradients are for atoms at rest. Vzz is the tensor's principal value of largest size. A coupling is the size of eQVzz/h, for the isotope's tabulated quadrupole moment Q (Stone, IAEA, INDC(NDS)-0833, 2021).", "We haven't compared a gradient at Ra with measurement, so the known error doesn't cover it.", "The values leave out spin–orbit coupling.", "The remaining notes are on the crystal's structure and ground state.", "Nearly all the compounds of Ra from which the hull is built are copies of like elements' compounds, so a missing competing phase is likelier than usual.", "The gap in r²SCAN is typically 20 to 30% too narrow, by our tests."], "values": {"sites": {"Ra": {"Vzz_1e21_V_per_m2": 41.1, "asymmetry": 0.0}, "Mg": {"Vzz_1e21_V_per_m2": 0.43, "asymmetry": 0.0, "isotope": "25Mg", "quadrupole_coupling_size_MHz": 2.09, "highest_NQR_line_MHz": 0.626}, "B": {"Vzz_1e21_V_per_m2": 2.62, "asymmetry": 0.0, "Vzz_axis": "along c", "isotope": "11B", "quadrupole_coupling_size_MHz": 2.57, "highest_NQR_line_MHz": 1.29}, "O": {"Vzz_1e21_V_per_m2": -7.07, "asymmetry": 0.68, "isotope": "17O", "quadrupole_coupling_size_MHz": 4.38, "highest_NQR_line_MHz": 1.22}}}, "structure": {"cell": {"a": 5.435, "c": 17.055}, "sites": [["Ra", "6c", 0, 0, 0.2244], ["Mg", "3a", 0, 0, 0], ["B", "6c", 0, 0, 0.4071], ["O", "18h", 0.1476, 0.8524, 0.5937]], "relaxed_in": "r²SCAN", "starting_structure": "a calculated one, made by putting other elements into a structure from the Materials Project or the Crystallography Open Database, with its cell estimated from like compounds, by learned potentials and a fit to DFT's volumes"}, "ground_state": {"method": "r²SCAN", "program": "dft", "energy_above_hull_meV_per_atom": 0, "magnetic_order": "none"}, "notes_on_the_results": {"notes": ["By Löwdin's projections, B's p orbital along the axis of Vzz holds 0.56 electrons, and the two across it 0.65 each on average. These counts move charge from anions to cations, so they compare only between sites with like neighbours, and to about 0.03 electron. In our tests an imbalance of under 0.2 electron followed the gradient poorly."]}, "run_times": {"this_property": ["r²SCAN single point with electric field gradients (11 atoms, 320 k-points): 13 s on 4 vCPUs (Intel Xeon).", "r²SCAN single point (11 atoms, 320 k-points): 23 s on 4 vCPUs (Intel Xeon).", "Together these used 2.4 vCPU-minutes."]}}